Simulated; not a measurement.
{"property": "capture of carriers at a defect's level", "host": "α-Al₂O₃", "formula": "Al2O3", "space_group": "R-3c", "defect": "Zn on a site of Al next to an interstitial Cu", "symbol": "Zn_Al–Cu_i", "level": "(+2/+1)", "series": ["Capture at the levels of Zn_Al–Cu_i in α-Al₂O₃", "Capture at the (+2/+1) level of Zn_Al in α-Al₂O₃, alone and with a neighbouring defect", "Capture at the (+2/+1) level of Cu_i in α-Al₂O₃, alone and with a neighbouring defect"], "method": "Every value is calculated by DFT, and not measured, in our plane-wave PAW DFT code. Each is under its method's name: the screened hybrid HSE06; DD-r²SCAN, which is r²SCAN with a share of 1/ε∞ = 0.322 of unscreened exact exchange; the middle-range hybrid HISS; or plain r²SCAN, whose gap is too narrow. The cell has 190 sites, on r²SCAN's lattice, with one mean-value k-point and smooth cutoffs centred on 510 eV (HSE06 and HISS) and 540 eV (DD-r²SCAN and r²SCAN). Each charge's start came from a search of many sites, shapes and spins in r²SCAN and HSE06, on an earlier build. HSE06 relaxed those starts. To find two states that a downhill path joins, one charge's structure is then given the other charge and relaxed. Each method relaxed both states at those spins, and followed each along the line through the minima, with closed shells kept unpolarised. Lower electronic states were searched for at both minima's structures, and not at the other points. The points take a looser SCF tolerance than the default, which moved a test's energy by under 0.2 meV. Where the carrier leaves its orbital on the defect, the difference of the two curves is extended as a straight line. Levels have Kumagai and Oba's correction (Phys. Rev. B 89, 195205), and count from that method's own band edges. The ions beyond the cell are added, as a second vibration that a point charge displaces, to the relaxation energies, Huang–Rhys factors, light, barriers and cross-sections. Cross-sections follow Alkauskas, Yan and Van de Walle (Phys. Rev. B 90, 075202), on each method's anharmonic curves. All take HSE06's electron–phonon coupling with the bands within 26 meV of the edge, uncorrected for the cell's charge, and a point charge's Sommerfeld factor at HSE06's harmonic mean mass. That analysis is by our own code. There is no spin–orbit coupling, dispersion term, vibrational entropy or narrowing of the gap by vibrations.", "lab_check": {"result": "This kind missed most of the marks that were set before it was compared with measurements. Only its levels passed. The figures are HSE06's, mostly for Si, Ge and GaN, and no gate oxide or silicon nitride was checked.", "levels": "Passed in HSE06 and DD-r²SCAN, and missed in the other two. 55 of 57 were found, and missed by 0.13 eV on average (10% of the gap), and by up to 0.67. DD-r²SCAN's missed by 0.13, HISS's by 0.18 and r²SCAN's by 0.28. Differences within a host missed by 0.14 eV, which is 90% of their mean size, though those over 0.2 eV had the right sign in 93% of pairs. The only three in oxides (Ga₂O₃ and ZnO) were all about 0.4 eV too shallow (34 to 71% of their depth). HSE06's gaps of GaN and AlN are 8% too narrow, and the other hybrids' 5 to 16% too wide. Oxides' gaps may be further off.", "relaxation_energies": "Missed. 20 were too large by 0.17 eV on average (53% of the measured mean), as an offset and not a factor, and the other hybrids' were larger still. In GaN about 0.07 eV of that comes from how the measured ones are defined. Changes within a host were good to 28%, and those over 0.1 eV had the right sign in 96% of pairs. Ten phonon energies were 37% too low, largely as they leave out the ions beyond the cell.", "light": "Missed. All 16 energies were too low, by 0.45 eV on average (17%; DD-r²SCAN's missed by 12% and HISS's by 11%) and by up to 1.3 in ZnO, though changes over 0.2 eV within a host all had the right sign. Ten widths in GaN were within 11% on average, but their order was unreliable.", "cross_sections": "Missed badly. 30 of 44 got a value. The 16 that release under three times their relaxation energy were off by a median factor of 10, and by up to 10⁵. The other 14 were off by a median factor of about 6,000, and by up to 10¹⁰ or more, nearly all too low, as were all 7 at attractive centres.", "barriers": "Missed. The cross-sections' own had a value for only 11, which missed by 0.02 eV on average, or as much as their size. Of the 16 classical barriers on the curves, 8 were under 0.1 eV, and the rest were 0.12 to 2.3 eV. So a high barrier or a small cross-section here doesn't show that the real capture is slow."}, "known_error": "A random sample, of 69 levels of 25 defects, was repeated in HSE06 in a cell about twice as large, at one k-point. In gaps over 2 eV the levels moved by 0.3% of the gap on average, the relaxation energies by 1.5% of their mean and the barriers by 5% of theirs. In narrower gaps those were 1.3%, 7% and 27%, the last mostly in a few cases. Cross-sections typically moved under twofold, but at worst by over 10⁵ (in Ge). By the later, fuller set of those repeats, about one in nine distances between the minima, and one in seven Huang–Rhys factors, moved by 10% or more. Searching 26 crossings in all coordinates changed their barriers by about 20% of their mean, and lowered 5 by over 0.1 eV. In a small cell, VASP's HSE06 repeated 172 sums of the two relaxation energies to 0.3% of their mean in the wider gaps, and to 0.5% in the narrower. In one more it ended in another electronic state, and was 55% higher. A barrier that rests on an extended curve is rough. Searching 61 defects again, with three times the random moves, found a lower state at 7 of their 183 stable charges (4%).", "definitions": "Q is the mass-weighted distance along the straight line from the higher charge's minimum (x = 0) to the lower's (x = 1). A charge's relaxation energy is its energy at the other's structure above its own minimum. Its phonon energy is from the cell's curvature along Q about that minimum, and its Huang–Rhys factor counts the phonons in its relaxation. A barrier on the curves is the least classical energy at which the two states meet, with the carrier at its band's edge. Tunnelling or a crossing off the line can make a real activation energy far lower, and a repulsive centre's field adds to it. Marcus's is (released − λ)²/4λ, for the mean relaxation energy λ, where the two are within twofold. A capture is inverted if it releases more than the final charge's relaxation energy. Light's energies are vertical ones, between the level and that band's edge. They're given where they lie in the gap and both charges keep the carrier on the defect, and don't show that it glows. A width is at half height, for a Gaussian. It takes one vibration along the line for all those in the cell, and so is narrower than they would give wherever soft and stiff ones both take part. A cross-section is for direct capture by many phonons alone, into one final structure, and is the coefficient over √(3kT/m), with the density-of-states mass. It leaves out capture through excited or hydrogen-like states, other vibrations, Auger capture and light, so a real one can be far larger. The carrier is taken to be in its band, though many oxides trap holes by themselves. A host's atom between the sites, with an empty site beside it, has sometimes just swung aside by about 1 Å, with its bonds whole. A small v is a vacancy.", "notes_with_values_in_HSE06_unless_they_name_another_method": ["Some of these results are doubtful; see the notes after them."], "band_gap_eV": {"HSE06": 8.11, "DD-r²SCAN": 10.15, "HISS": 9.45, "r²SCAN": 7.15}, "level_above_valence_band_eV": {"HSE06": 1.19, "DD-r²SCAN": 2.05, "HISS": 1.5, "r²SCAN": 0.9}, "distance_between_the_minima_u½Å": {"HSE06": 1.39, "DD-r²SCAN": 1.36, "HISS": 1.42, "r²SCAN": 1.27}, "longest_move_of_an_atom_Å": {"HSE06": 0.16, "DD-r²SCAN": 0.13, "HISS": 0.16, "r²SCAN": 0.12}, "part_of_each_relaxation_energy_from_ions_beyond_the_cell_eV": 0.39, "states": [{"charge": 2, "net_spin_μB": 2, "structure_in_HSE06": "One Zn lies 0.35 Å from a 6-fold site of Al, with 6 O at 1.93 to 2.11 Å, 1 Cu at 2.23 Å and 1 Al at 2.43 Å. One Cu lies between the sites, with 6 O at 1.94 Å, 1 Zn at 2.23 Å and 1 Al at 2.30 Å. Those two atoms are 2.24 Å apart.", "relaxation_energy_eV": {"HSE06": 1.11, "DD-r²SCAN": 1.24, "HISS": 1.22, "r²SCAN": 0.95}, "phonon_energy_meV": {"HSE06": 58, "DD-r²SCAN": 64, "HISS": 60, "r²SCAN": 56}, "Huang_Rhys_factor": {"HSE06": 16.0, "DD-r²SCAN": 17.0, "HISS": 17.0, "r²SCAN": 13.0}}, {"charge": 1, "net_spin_μB": 1, "structure_in_HSE06": "One Zn lies 0.32 Å from a 6-fold site of Al, with 6 O at 1.93 to 2.13 Å, 1 Cu at 2.19 Å and 1 Al at 2.44 Å. One Cu lies between the sites, with 6 O at 1.95 to 2.09 Å, 1 Zn at 2.19 Å and 1 Al at 2.28 Å. Those two atoms are 2.19 Å apart.", "relaxation_energy_eV": {"HSE06": 1.23, "DD-r²SCAN": 1.37, "HISS": 1.33, "r²SCAN": 1.11}, "phonon_energy_meV": {"HSE06": 60, "DD-r²SCAN": 66, "HISS": 62, "r²SCAN": 61}, "Huang_Rhys_factor": {"HSE06": 17.0, "DD-r²SCAN": 18.0, "HISS": 19.0, "r²SCAN": 15.0}}], "electron_capture": {"reaction": "Zn_Al–Cu_i(+2) + e⁻ → Zn_Al–Cu_i(+1)", "centre": "attractive", "energy_released_eV": {"HSE06": 6.92, "DD-r²SCAN": 8.1, "HISS": 7.95, "r²SCAN": 6.25}, "barrier_rests_on_an_extended_curve_in": "HSE06, DD-r²SCAN, HISS and r²SCAN", "barrier_on_the_curves_eV": {"HSE06": "over 2.5", "DD-r²SCAN": "over 2.5", "HISS": "over 2.5", "r²SCAN": "over 2.5"}, "Marcus's_barrier_eV": {"HSE06": "over 2.5", "DD-r²SCAN": "over 2.5", "HISS": "over 2.5", "r²SCAN": "over 2.5"}, "emitted_light_eV": {"HSE06": 5.69, "DD-r²SCAN": 6.73, "HISS": 6.62, "r²SCAN": 5.14}, "its_width_at_0_K_eV": {"HSE06": 0.7, "DD-r²SCAN": 0.79, "HISS": 0.73, "r²SCAN": 0.71}, "absorbed_light_that_frees_the_carrier_eV": {"HSE06": 8.03, "DD-r²SCAN": 9.33, "HISS": 9.17}, "doubts_on_the_cross_section": "In HSE06 the capture releases over three times its relaxation energy, where one vibration gives far too little, and other routes usually take over. An attractive centre often captures much faster through its hydrogen-like states.", "direct_multiphonon_cross_section_at_300_K_cm²": {"HSE06": "under 1e-24", "DD-r²SCAN": "under 1e-24", "HISS": "under 1e-24", "r²SCAN": "under 1e-24"}, "in_HSE06": {"coupling_eV_per_u½Å": 0.11, "coupling_taken_at": "Zn_Al–Cu_i(+1)", "Sommerfeld_factor_at_300_K": 20.0}}, "hole_capture": {"reaction": "Zn_Al–Cu_i(+1) + h⁺ → Zn_Al–Cu_i(+2)", "centre": "repulsive", "energy_released_eV": {"HSE06": 1.19, "DD-r²SCAN": 2.05, "HISS": 1.5, "r²SCAN": 0.9}, "barrier_on_the_curves_eV": {"HSE06": 0.0, "HISS": 0.02, "r²SCAN": 0.0}, "Marcus's_barrier_eV": {"HSE06": 0.0, "DD-r²SCAN": 0.11, "HISS": 0.01, "r²SCAN": 0.0}, "emitted_light_eV": {"HSE06": 0.08, "DD-r²SCAN": 0.82, "HISS": 0.28}, "absorbed_light_that_frees_the_carrier_eV": {"HSE06": 2.42, "DD-r²SCAN": 3.42, "HISS": 2.83, "r²SCAN": 2.01}, "doubts_on_the_cross_section": "The coupling along the line is very weak, as it is where symmetry forbids it, so other vibrations, or a band just past the edge, may carry the capture. The coupling is that of one of several orbitals of nearly the same energy, so the carrier's own may differ.", "direct_multiphonon_cross_section_at_300_K_cm²": {"HSE06": 5.6e-20, "DD-r²SCAN": 3.4e-21, "HISS": 4.1e-20, "r²SCAN": 5e-20}, "its_range_among_the_hybrids_in_decades": 1.2, "in_HSE06": {"coupling_eV_per_u½Å": 0.0029, "coupling_taken_at": "Zn_Al–Cu_i(+2)", "Sommerfeld_factor_at_300_K": 0.0013, "coefficient_at_300_K_cm³_per_s": 4.5e-13, "cross_section_cm²": {"150 K": 7.9e-21, "450 K": 1.3e-19}, "its_activation_energy_near_300_K_eV": 0.06}}, "agreement_between_methods": {"the_level_lies": {"in the gap's lower half": "HSE06, DD-r²SCAN, HISS and r²SCAN"}, "the_lower_barrier_on_the_curves_is": {"the hole's": "HSE06, DD-r²SCAN, HISS and r²SCAN"}, "the_electron's_capture_is": {"inverted": "HSE06, DD-r²SCAN, HISS and r²SCAN"}, "the_hole's_capture_is": {"inverted": "HSE06, DD-r²SCAN and HISS", "not inverted": "r²SCAN"}, "range_of_λ_among_the_hybrids_as_percent_of_its_mean": 10}, "atoms_in_HSE06": {"orbital_that_takes_the_carrier": "By Löwdin's projections at x = 0.5 and one k-point, which can make like atoms differ, it has 44% on Cu1 (mostly d), 18% on O4 (mostly p) and 15% on O8 (mostly p), and 1% on the half of the atoms that is furthest from the defect.", "bonds_and_near_distances_that_change_most_Å_from_+2_to_+1": ["Al5–O8 2.117 → 1.962", "O8–Cu1 1.938 → 2.091", "O4–Al3 2.115 → 1.963", "O4–Cu1 1.936 → 2.086", "Al2–O5 2.115 → 2.030", "Al4–O7 2.117 → 2.048"], "columns": "atom | place at x = 0, in Å from the defect's middle | move to x = 1, in Å | moments at x = 0 and 1, in μB | Bader charges likewise", "nearest_atoms": ["Zn1 | 0.00 0.00 -1.12 | 0.04 0.00 0.03 | 0.00 0.00 | 1.33 1.32", "Cu1 | 0.00 0.00 1.12 | -0.01 0.00 -0.02 | 1.00 0.70 | 1.36 1.14", "O1 | 0.73 1.38 -2.25 | 0.00 0.00 0.00 | 0.00 0.00 | -1.64 -1.64", "O2 | 0.83 -1.33 -2.25 | 0.01 0.00 -0.01 | 0.00 0.00 | -1.64 -1.64", "O3 | -1.56 -0.05 -2.25 | 0.02 0.01 0.01 | 0.00 0.00 | -1.64 -1.64", "O4 | 1.68 -0.07 0.16 | 0.12 -0.03 -0.09 | 0.15 0.00 | -1.48 -1.61", "O5 | -0.90 -1.42 0.16 | -0.04 -0.01 -0.01 | 0.15 0.07 | -1.48 -1.56", "O6 | -0.78 1.49 0.16 | -0.01 0.03 -0.01 | 0.15 0.07 | -1.48 -1.55", "O7 | 0.83 1.34 2.25 | 0.03 0.01 0.01 | 0.14 0.06 | -1.55 -1.62", "O8 | -1.58 0.04 2.25 | -0.12 0.03 0.09 | 0.14 0.00 | -1.55 -1.68", "O9 | 0.75 -1.39 2.25 | -0.01 -0.02 -0.01 | 0.14 0.07 | -1.55 -1.62", "Al1 | 0.00 0.00 3.42 | -0.03 0.00 -0.04 | 0.00 0.00 | 2.58 2.58", "Al2 | -2.42 -1.37 -1.31 | 0.03 0.01 0.04 | 0.00 0.00 | 2.59 2.59", "Al3 | 2.40 -1.42 -1.31 | 0.01 0.03 0.02 | 0.00 0.00 | 2.59 2.59", "Al4 | 2.44 1.37 3.61 | -0.03 -0.01 -0.03 | 0.01 0.00 | 2.59 2.59", "Al5 | -2.41 1.43 3.61 | 0.00 -0.04 -0.01 | 0.01 0.00 | 2.59 2.59"]}, "curves_in_HSE06": {"columns": "x | Q in u½Å | the cell's energy in eV above its own minimum, of Zn_Al–Cu_i(+2) | of Zn_Al–Cu_i(+1). Brackets mark a point that the curve leaves out, as one charge's electrons are changing their state there or before it, and a dash one that wasn't obtained.", "points": ["-1.68 | -2.33 | 2.628 | –", "-1.27 | -1.76 | 1.421 | –", "-0.85 | -1.19 | 0.617 | –", "-0.43 | -0.60 | 0.150 | (1.462)", "0.00 | 0.00 | 0.000 | 0.835", "0.25 | 0.35 | 0.047 | 0.472", "0.50 | 0.69 | 0.186 | 0.209", "0.75 | 1.04 | 0.411 | 0.052", "1.00 | 1.39 | 0.716 | 0.000", "1.41 | 1.95 | 1.350 | 0.141", "1.84 | 2.56 | (2.056) | 0.605", "2.27 | 3.16 | – | 1.410", "2.71 | 3.77 | – | 2.616"]}, "host_crystal": {"primitive_cell_Å": ["-4.7596 0.0000 0.0000", "2.3798 -4.1219 0.0000", "-2.3798 1.3740 4.3321"], "supercell_matrix": [[-2, -3, -1], [0, 2, -1], [3, 0, -1]], "nearest_image_Å": 12.7, "means_over_directions_in_r²SCAN": {"optical_permittivity": 3.1, "static_permittivity": 10.1, "mean_longitudinal_optical_phonon_meV": 108}, "masses_of_one_band_and_valley_in_HSE06": {"electron": {"density_of_states": 0.38, "harmonic_mean": 0.38}, "hole": {"density_of_states": 2.1, "harmonic_mean": 0.9}}}, "notes_on_the_results": {"notes_with_values_in_HSE06_unless_they_name_another_method": ["The search for starts, in HSE06 or r²SCAN, met a state a little under its own lowest Zn_Al–Cu_i(+2), at this charge or another, in which the host had rearranged further or another defect had formed. That state wasn't taken as a start.", "This Zn_Al–Cu_i(+1) lies 0.03 eV above the lowest that was found at that charge, which is no longer the defect as it's named. The level between the two charges' lowest states is at 1.16 eV from the valence band's edge."]}, "run_times": ["HSE06 relaxation and search for lower electronic states in our DFT code, 3 runs (191 atoms): 22 to 38 s each on one H100.", "HSE06 in our DFT code: both charges' relaxations, the points of both curves, and the searches for lower electronic states (191 atoms): 189 s on one H100.", "HSE06 relaxation of the perfect supercell, and band edges in the primitive cell, in our DFT code (190 atoms): 22 s on one H200.", "HSE06 electron–phonon couplings with the band edges in our DFT code (191 atoms): 160 s on one H100.", "DD-r²SCAN in our DFT code: both charges' relaxations, the points of both curves, and the searches for lower electronic states (191 atoms): 265 s on one H100.", "DD-r²SCAN relaxation of the perfect supercell, and band edges in the primitive cell, in our DFT code (190 atoms): 14 s on one H200.", "HISS in our DFT code: both charges' relaxations, the points of both curves, and the searches for lower electronic states (191 atoms): 280 s on one H100.", "HISS relaxation of the perfect supercell, and band edges in the primitive cell, in our DFT code (190 atoms): 28 s on one H200.", "r²SCAN in our DFT code: both charges' relaxations, the points of both curves, and the searches for lower electronic states (191 atoms): 716 s on 32 vCPUs (Intel Xeon 6975P-C).", "r²SCAN relaxation of the perfect supercell, and band edges in the primitive cell, in our DFT code (190 atoms): 12 s on 32 vCPUs (AMD EPYC)."]}